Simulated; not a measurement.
{"what": "The passage of one Mg atom through monolayer h-BN with a single N vacancy.", "series": ["Metals through monolayer h-BN with a single N vacancy (the metal changes)", "Mg through openings in monolayer h-BN (the opening changes)"], "method": "Plane-wave PAW DFT in our DFT code, with a smooth cutoff about 510 eV, Gaussian smearing of 0.01 eV, a dipole correction and a search for lower electronic states at each minimum and top. Structures, and every value that names no other method, are from r²SCAN+rVV10 on Γ alone, at its own lattice constant. The values of HSE06+rVV10, rev-vdW-DF2, RPBE are single points at those structures, and not their own minima or saddles. HSE06's rVV10 has our DFT code's own fitted damping. RPBE has no dispersion. The periodic cell is neutral, with one guest, and the sheet free-standing, with no substrate, metal film or field. Energies are static, with no zero-point or thermal terms, and with collinear spin and no spin–orbit coupling.", "search": "The learned potential PET-MAD-S 1.6 proposed the structures: it dropped the atom on up to ten spots of each face (or of one, where they're alike) and put it at 16 random places in the sheet, all within 2.3 Å of the defect's middle, and relaxed 9 ways through, of which 1 had its minima relaxed in DFT. The minima and tops given here were then relaxed in r²SCAN+rVV10, with every atom free and the cell fixed, the tops by a climbing elastic band. The atom was also dropped into the widest channel in r²SCAN+rVV10 itself. The path is the lowest over all those hops, which may be joined through copies by symmetry. Hops that looked far lower than the highest weren't climbed. No path was tried on which the atom stays behind in place of one of the sheet's, so a lower route may exist.", "lab_check": "The barriers are unchecked, as we found no measured one for a metal's passage through a known opening. Against related measurements, mostly on supported sheets or bulk crystals, r²SCAN+rVV10 missed two of our marks. Taking a top under the free atom's energy plus 0.3 eV as passable, it gave 4 of 5 reported outcomes (3 of them inferred with DFT's help), but not the only one that was blocked, Au at bilayer silica. For K on graphene it gave a binding 46% (0.46 eV) stronger, and a height just over 7% lower, than those on graphite, against marks of 25% and 7%. It met our marks on 6 bond lengths in graphene's holes (1.2% off on average; 4 are EXAFS fits of N-doped carbon powders) and on adatoms' sites and magnetism (5 of 6 right, but not Co's site).", "known_errors": "The search can miss a lower path or minimum. A second one, with other random starts and twice the effort, moved 5 of 58 random cases' barriers by over 0.1 eV: one down by 0.4 eV (53%), and four up by 8 to 14%. Another learned potential led DFT to a barrier over 0.1 eV lower in 2 of 27 (by 4 to 5%), and to such a deeper minimum in 1 of 28 (by 7% of its binding). Cells about twice as large moved 10 barriers by 0.05 eV on average (1.5% of their mean, but 45% of the smallest), and their binding energies by up to 7%, though the cases that depend most on the k-mesh weren't among them. In 4 cases VASP, on the same structures, differed by up to 0.02 eV in the barrier (at most 8%) and up to 0.13 eV in the binding energy (29% of that one).", "definitions": "A minimum counts if the guest has pulled none of the sheet's atoms from its place and lies within 3.1 Å of the defect's axis, or else only where no other was found. A landing is the lowest such one that an atom dropped from that side relaxed into, which can lie within the sheet, or at which the proposed paths stopped at over 0.5 Å from the middle on that side, if the way from there has the same top. A barrier is the path's top over that landing, so it leaves out the energy to get away again afterwards. The binding energy is the free atom's and the empty sheet's, less that of the deepest minimum that counts, which needn't lie on the path. A height is over the sheet's middle plane, as that lies about the atom. The solid metal is hcp Mg.", "empty_sheet": {"cell": "B36N35", "unstrained_lattice_constant_A": 2.499, "faces_are_alike": false, "widest_straight_channel_radius_to_the_nuclei_A": 1.39, "buckling_A": 0.49, "cell_moment_muB": {"r²SCAN+rVV10": 1.0, "HSE06+rVV10": 1.0, "rev-vdW-DF2": 1.0, "RPBE": 1.0}, "highest_filled_and_lowest_empty_level_from_the_upper_vacuum_eV": {"r²SCAN+rVV10": [-3.67, -2.22], "HSE06+rVV10": [-3.92, -2.13]}, "about": "This is the lowest form that was found from starts near the plain cut. One whose atoms have hopped to other sites could be lower.", "largest_move_as_the_opening_relaxed_A": 0.35}, "free_atom_moment_muB": {"r²SCAN+rVV10": 0.0, "HSE06+rVV10": 0.0, "rev-vdW-DF2": 0.0, "RPBE": 0.0}, "energies": {"barrier_from_above_eV": {"r²SCAN+rVV10": 3.08, "HSE06+rVV10": 3.35, "rev-vdW-DF2": 3.4, "RPBE": 3.47}, "barrier_from_below_eV": {"r²SCAN+rVV10": 3.08, "HSE06+rVV10": 3.35, "rev-vdW-DF2": 3.4, "RPBE": 3.48}, "binding_energy_eV": {"r²SCAN+rVV10": 0.66, "HSE06+rVV10": 0.65, "rev-vdW-DF2": 0.55, "RPBE": 0.33}, "top_over_the_free_atom_eV": {"r²SCAN+rVV10": 2.43, "HSE06+rVV10": 2.7, "rev-vdW-DF2": 2.85, "RPBE": 3.15}, "deepest_minimum_over_the_solid_metal_eV": {"r²SCAN+rVV10": 1.16}, "top_over_the_solid_metal_eV": {"r²SCAN+rVV10": 4.24}, "deepest_minimum_over_an_adatom_on_the_perfect_sheet_eV": {"r²SCAN+rVV10": -0.52, "HSE06+rVV10": -0.49, "rev-vdW-DF2": -0.4, "RPBE": -0.38}, "top_over_an_adatom_on_the_perfect_sheet_eV": {"r²SCAN+rVV10": 2.57, "HSE06+rVV10": 2.86, "rev-vdW-DF2": 3.0, "RPBE": 3.1}}, "agreement": {"barrier_from_above": "The 4 functionals span 0.39 eV (13% of r²SCAN+rVV10's value), and agree on the sign.", "binding_energy": "The 4 functionals span 0.33 eV (50% of r²SCAN+rVV10's value), and agree on the sign.", "top_over_the_free_atom": "The 4 functionals span 0.72 eV (30% of r²SCAN+rVV10's value), and agree on the sign."}, "rates": {"about": "log₁₀ of the passages a second of an atom at the upper landing, by Arrhenius's law with an assumed, and not calculated, attempt frequency of 10¹³ per second. It leaves out getting away on the far side, and the atom's leaving by easier ways.", "at_100_C": {"r²SCAN+rVV10": -28.6, "HSE06+rVV10": -32.2, "rev-vdW-DF2": -32.9, "RPBE": -33.9, "spread_in_decades": 5.3}, "at_400_C": {"r²SCAN+rVV10": -10.1, "HSE06+rVV10": -12.1, "rev-vdW-DF2": -12.5, "RPBE": -13.0, "spread_in_decades": 2.9}}, "landing_from_above": {"height_A": 2.61, "nearest_neighbours_A": {"B": [2.42]}, "guest_hirshfeld_moment_muB": 0.63, "guest_bader_charge_e": 0.58, "largest_move_of_a_sheet_atom_A": 0.63, "cell_moment_muB": {"r²SCAN+rVV10": 1.0, "HSE06+rVV10": 1.0, "rev-vdW-DF2": 1.0, "RPBE": 1.0}, "highest_filled_and_lowest_empty_level_from_the_upper_vacuum_eV": {"r²SCAN+rVV10": [-3.79, -2.48], "HSE06+rVV10": [-3.98, -2.44]}}, "landing_from_below": {"height_A": -2.61, "nearest_neighbours_A": {"B": [2.42]}, "guest_hirshfeld_moment_muB": 0.63, "guest_bader_charge_e": 0.59, "largest_move_of_a_sheet_atom_A": 0.87, "cell_moment_muB": {"r²SCAN+rVV10": 1.0, "HSE06+rVV10": 1.0, "rev-vdW-DF2": 1.0, "RPBE": 1.0}, "highest_filled_and_lowest_empty_level_from_the_upper_vacuum_eV": {"r²SCAN+rVV10": [-3.76, -2.45], "HSE06+rVV10": [-3.94, -2.4]}}, "top_of_the_path": {"height_A": -0.16, "nearest_neighbours_A": {"N": [1.88, 2.09], "B": [2.19, 2.21, 2.38]}, "guest_hirshfeld_moment_muB": 0.11, "guest_bader_charge_e": 1.64, "sheet_bonds_opened": ["B–N from 1.45 to 3.42 Å"], "largest_move_of_a_sheet_atom_A": 2.29, "cell_moment_muB": {"r²SCAN+rVV10": 1.0, "HSE06+rVV10": 1.0, "rev-vdW-DF2": 1.0, "RPBE": 1.0}, "highest_filled_and_lowest_empty_level_from_the_upper_vacuum_eV": {"r²SCAN+rVV10": [-3.91, -2.53], "HSE06+rVV10": [-4.13, -2.39]}, "energy_of_bending_the_sheet_alone_eV": 6.66}, "path": {"about": "From above to below, in r²SCAN+rVV10. Energies count from the landing from above, and the images' include the smearing's entropy.", "steps": [{"minimum_eV": 0.0, "height_A": 2.61, "nearest_neighbours_A": {"B": [2.42]}}, {"hop": "climbed", "top_eV": 2.68, "images_height_A": [2.61, 2.62, 2.56, 2.35, 2.08, 1.85, 1.59, 1.11], "images_eV": [0.0, 0.03, 0.11, 0.35, 1.35, 2.48, 2.68, 2.58], "images_cell_moment_muB": [1.0, 1.0, 1.0, 1.0, 1.0, 1.0, 1.0, 1.0]}, {"minimum_eV": 2.58, "height_A": 1.11, "nearest_neighbours_A": {"N": [1.96], "B": [2.26, 2.39]}}, {"hop": "climbed", "top_eV": 3.08, "images_height_A": [1.11, 0.88, -0.16, -1.12, -1.56, -1.97, -2.41, -2.6], "images_eV": [2.58, 2.7, 3.08, 2.73, 1.88, 0.66, 0.11, 0.0], "images_cell_moment_muB": [1.0, 1.0, 1.0, 1.0, 1.0, 1.0, 1.0, 1.0]}, {"minimum_eV": 0.0, "height_A": -2.61, "nearest_neighbours_A": {"B": [2.42]}}], "crosses_this_far_from_the_axis_A": 1.0}, "structures": {"about": "Cartesian positions in Å, from r²SCAN+rVV10, of the guest and of 24 of the sheet's atoms about its way.", "cell": [[14.996, 0.0, 0.0], [-7.498, 12.987, 0.0], [0.0, 0.0, 14.0]], "empty": ["B -1.09 0.70 0.12", "B -2.47 2.87 -0.01", "N -1.21 2.15 -0.03", "N -2.49 4.32 -0.04", "B 1.24 -3.60 -0.13", "B 0.00 -1.43 -0.35", "N 1.23 -2.14 -0.17", "B 1.09 0.70 0.12", "N 2.39 0.00 0.14", "B 0.00 2.91 -0.05", "N 1.21 2.15 -0.03", "N 0.00 4.34 -0.08", "B 2.47 -1.44 0.01", "B 3.68 0.71 0.12", "B 2.47 2.87 -0.01", "N 3.72 2.15 0.07", "N -4.96 0.00 0.12", "N -3.73 -2.16 0.03", "B -3.68 0.71 0.12", "N -2.39 0.00 0.14", "N -3.72 2.15 0.07", "B -1.24 -3.60 -0.13", "B -2.47 -1.44 0.00", "N -1.23 -2.14 -0.17"], "landing_from_above": ["Mg -0.13 0.08 2.70", "B -1.32 0.76 0.71", "B -2.51 2.89 0.18", "N -1.27 2.16 0.32", "N -2.51 4.33 0.05", "B 1.26 -3.59 -0.03", "B 0.11 -1.28 -0.12", "N 1.27 -2.14 -0.02", "B 1.16 0.54 -0.12", "N 2.49 -0.03 -0.02", "B -0.03 2.84 0.07", "N 1.17 2.04 -0.09", "N -0.01 4.29 -0.02", "B 2.54 -1.47 -0.01", "B 3.74 0.70 -0.02", "B 2.45 2.81 -0.09", "N 3.72 2.14 -0.07", "N -5.00 0.01 0.06", "N -3.72 -2.14 -0.01", "B -3.76 0.73 0.18", "N -2.51 0.02 0.32", "N -3.77 2.18 0.19", "B -1.21 -3.52 -0.09", "B -2.47 -1.39 0.07", "N -1.18 -2.04 -0.09"], "landing_from_below": ["Mg 0.10 0.08 -2.70", "B -1.16 0.54 0.13", "B -2.45 2.81 0.10", "N -1.17 2.04 0.10", "N -2.47 4.28 0.11", "B 1.21 -3.52 0.10", "B -0.11 -1.28 0.13", "N 1.18 -2.04 0.10", "B 1.32 0.76 -0.72", "N 2.51 0.02 -0.33", "B 0.03 2.84 -0.07", "N 1.27 2.16 -0.33", "N 0.01 4.29 0.01", "B 2.47 -1.39 -0.07", "B 3.76 0.73 -0.20", "B 2.51 2.89 -0.20", "N 3.77 2.18 -0.22", "N -5.00 -0.01 0.01", "N -3.78 -2.18 0.01", "B -3.74 0.70 0.04", "N -2.49 -0.03 0.03", "N -3.72 2.14 0.08", "B -1.26 -3.59 0.04", "B -2.54 -1.47 0.02", "N -1.27 -2.14 0.03"], "top_of_the_path": ["Mg -0.81 0.55 0.15", "B -2.05 0.21 2.14", "B -2.47 2.91 -0.14", "N -1.27 2.27 -0.48", "N -2.50 4.36 -0.10", "B 1.27 -3.60 0.14", "B 0.08 -1.43 0.41", "N 1.29 -2.16 0.22", "B 1.33 0.69 -0.41", "N 2.54 -0.02 -0.24", "B -0.03 2.92 -0.44", "N 1.25 2.14 -0.40", "N 0.02 4.36 -0.32", "B 2.53 -1.44 0.00", "B 3.78 0.72 -0.21", "B 2.50 2.88 -0.30", "N 3.76 2.17 -0.25", "N -5.01 0.01 0.21", "N -3.75 -2.18 0.20", "B -3.81 0.75 0.40", "N -2.65 -0.08 0.91", "N -3.72 2.16 0.16", "B -1.23 -3.59 0.12", "B -2.53 -1.51 0.46", "N -1.24 -2.13 0.30"]}, "run_times": ["relaxation with r²SCAN+rVV10 in our DFT code (2 atoms): 4 s on 8 vCPUs (AMD EPYC).", "starting structures, relaxed by the learned potential PET-MAD-S 1.6 (71 atoms): 65 s on 4 vCPUs (AMD EPYC).", "r²SCAN+rVV10 relaxations in our DFT code, with searches for lower electronic states, 22 runs (71 to 72 atoms): 63 to 479 s each on 16 vCPUs (AMD EPYC).", "a search for resting places and paths, by the learned potential PET-MAD-S 1.6 (72 atoms): 815 s on 8 vCPUs (AMD EPYC).", "r²SCAN+rVV10 climbing elastic band in our DFT code, with a search for lower electronic states at its top, 2 runs (72 atoms): 600 to 734 s each on 16 vCPUs (AMD EPYC).", "single points in our DFT code, with searches for lower electronic states, by r²SCAN+rVV10, rev-vdW-DF2, RPBE, 5 runs (1 to 72 atoms): 58 to 212 s each on 16 vCPUs (AMD EPYC).", "HSE06+rVV10 single point in our DFT code, started from r²SCAN+rVV10's, with searches for lower electronic states, 5 runs (1 to 72 atoms): 15 to 28 s each on one H200.", "single points in our DFT code, with searches for lower electronic states, by r²SCAN+rVV10 (71 atoms): 74 s on 16 vCPUs (AMD EPYC).", "r²SCAN+rVV10 relaxation of the solid metal in our DFT code (2 atoms): 10 s on 8 vCPUs (AMD EPYC)."]}